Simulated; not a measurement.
{"formula": "CsYbInSe3", "space_group": "Cmcm", "property": "plasma frequency and Fermi velocity", "method": {"name": "r²SCAN+rVV10", "program": "The DFT code and BoltzTraP2 26.3.1", "known_error": "In our tests on 28 metals, its plasma frequencies missed the measured ones by 13% in the median and were mostly too high, most of all in the magnets Fe and FeSn, at 1.7 and 2.6 times the measured."}, "notes": ["BoltzTraP2 interpolated the bands from 4808 irreducible k-points. The sums over the Fermi surface are at 300 K, without spin–orbit coupling. The plasma frequency is Drude's, unscreened. All electrons are taken to have one mean free path λ, which isn't calculated. Correlations that make electrons heavier are left out.", "r²SCAN+rVV10 puts ytterbium's filled 4f states too high, so the real crystal may be a semiconductor, with no Fermi surface.", "These are the figures of the magnetic order that is given, and can change much with that order.", "The remaining notes are on the crystal's structure and ground state.", "r²SCAN binds trivalent Yb too weakly, by about 0.6 eV for each Yb atom beyond its usual error, and divalent YbCl₂ by 0.4, in our tests against measurement."], "caution": "The crystal's structure or ground state is in some doubt; see the notes after the results.", "values": {"plasma_frequency_eV": 1.11, "rms_fermi_velocity_1e5_m_per_s": 1.55, "resistivity_times_mean_free_path_1e-16_ohm_m2": 115, "lowest_plasma_frequency_eV": 0.29, "highest_plasma_frequency_eV": 1.65, "resistivity_times_mean_free_path_along_best_axis_1e-16_ohm_m2": 50.8, "resistivity_times_mean_free_path_along_worst_axis_1e-16_ohm_m2": null, "spin_polarisation_of_current_percent": 14}, "structure": {"cell": {"a": 4.326, "b": 15.955, "c": 11.176}, "sites": [["Cs", "4c", 0, 0.2567, 0.25], ["Yb", "4a", 0, 0, 0], ["In", "4c", 0, 0.5388, 0.25], ["Se", "4c", 0, 0.9401, 0.25], ["Se", "8f", 0, 0.3788, 0.5538]], "relaxed_in": "r²SCAN+rVV10", "starting_structure": "a calculated one from the Open Quantum Materials Database"}, "ground_state": {"method": "r²SCAN+rVV10", "program": "dft", "energy_above_hull_meV_per_atom": 55, "magnetic_order": "ferromagnetic", "kind_of_order_is_decided_in_this_method": false}, "notes_on_the_results": {"notes": ["The plasma frequency is 1.65 eV along a, 0.95 along c and 0.29 along b, with a root mean square of 1.11.", "The resistivity times λ is 50.8 × 10⁻¹⁶ Ω m² along a, 172 along c and 1700 along b, with a harmonic mean of 115. A product of over 999 isn't given as a value, since it is only rough, and the k-mesh's noise can make it far too low.", "The mean plasma frequency is 0.84 eV for the majority spin and 0.73 eV for the minority spin, which add in squares. In these sums the two spins have 0.05 and 0.59 states per eV and atom, with root-mean-square velocities of 4.37 and 1.05 × 10⁵ m/s. With one relaxation time, the current's spin polarisation is 14%, in favour of the majority spin.", "The remaining notes are on the crystal's structure and ground state.", "The magnetic order is undecided, since no order with opposed spins was tried. DFT often gives a metal weak moments that the real one lacks, so this one's may not be real.", "r²SCAN puts ytterbium's filled 4f states too high, which often closes a gap, and then makes its magnetic order unreliable. In that functional the crystal's electrons nearly fill whole bands, so the real one may well be a semiconductor.", "Spin–orbit coupling takes the ground state's density of states at the Fermi level from 0.54 to 1.75 per eV per atom. So large a change may come from a sharp peak, and is then unreliable.", "Its moment on Yb probably comes from its 4f states lying too high, since divalent Yb has none."]}, "run_times": {"this_property": ["r²SCAN+rVV10 single point with band energies, 19 runs (12 atoms, 288 k-points, spin-polarised): from 59 s (bands at 592 k-points) to 3.7 min (bands at 687 k-points) on 16 vCPUs, summing to 39 min.", "BoltzTraP2, band interpolation and Boltzmann transport, 5 runs (12 atoms, 32 bands): from 11 s (64 irreducible k-points) to 40 s (1,777 irreducible k-points) on 4 vCPUs (AMD EPYC), summing to 95 s.", "BoltzTraP2, band interpolation and Boltzmann transport (12 atoms, 32 bands, 4,808 irreducible k-points): 2.4 min on 32 vCPUs (AMD EPYC).", "Together these used 12 vCPU-hours."]}}